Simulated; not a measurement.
{"formula": "Cs2SnP4O13", "space_group": "P-1", "property": "electric field gradients and quadrupole couplings", "method": {"name": "r²SCAN", "program": "dft", "known_error": "In our tests on 74 crystals, 83 quadrupole couplings of various elements lay typically 10% from the measured ones, and within 25% four times in five, though small ones can be far off."}, "notes": ["The gradients are for atoms at rest. Vzz is the tensor's principal value of largest size. A coupling is the size of eQVzz/h, for the isotope's tabulated quadrupole moment Q (Stone, IAEA, INDC(NDS)-0833, 2021). A site's number counts its element's sites in the structure's order.", "Spin–orbit coupling is left out, which can move the gradients at and beside Sn. In our tests it moved some heavy elements' by next to nothing, and Bi's in Bi₂Se₃ by over half.", "The remaining notes are on the crystal's structure and ground state.", "The gap in r²SCAN is typically 20 to 30% too narrow, by our tests."], "caution": "Some of these results are doubtful; see the notes after them.", "values": {"sites": {"Cs1": {"Vzz_1e21_V_per_m2": 8.26, "asymmetry": 0.64, "isotope": "133Cs", "quadrupole_coupling_size_MHz": 0.685, "highest_NQR_line_MHz": 0.141}, "Cs2": {"Vzz_1e21_V_per_m2": 8.18, "asymmetry": 0.09, "isotope": "133Cs", "quadrupole_coupling_size_MHz": 0.679, "highest_NQR_line_MHz": 0.145}, "Sn": {"Vzz_1e21_V_per_m2": 4.99, "asymmetry": 0.39}, "P1": {"Vzz_1e21_V_per_m2": -7.24, "asymmetry": 0.42}, "P2": {"Vzz_1e21_V_per_m2": -6.92, "asymmetry": 0.43}, "P3": {"Vzz_1e21_V_per_m2": 6.41, "asymmetry": 0.89}, "P4": {"Vzz_1e21_V_per_m2": 6.3, "asymmetry": 0.94}, "O1": {"Vzz_1e21_V_per_m2": 13.8, "asymmetry": 0.34, "Vzz_axis": "at 22° to its shortest bond (to P)", "isotope": "17O", "quadrupole_coupling_size_MHz": 8.55, "highest_NQR_line_MHz": 2.51}, "O2": {"Vzz_1e21_V_per_m2": 10.6, "asymmetry": 0.47, "Vzz_axis": "at 16° to its shortest bond (to P)", "isotope": "17O", "quadrupole_coupling_size_MHz": 6.58, "highest_NQR_line_MHz": 1.9}, "O3": {"Vzz_1e21_V_per_m2": 10.7, "asymmetry": 0.43, "Vzz_axis": "at 15° to its shortest bond (to P)", "isotope": "17O", "quadrupole_coupling_size_MHz": 6.64, "highest_NQR_line_MHz": 1.93}, "O4": {"Vzz_1e21_V_per_m2": 11.1, "asymmetry": 0.49, "Vzz_axis": "at 15° to its shortest bond (to P)", "isotope": "17O", "quadrupole_coupling_size_MHz": 6.9, "highest_NQR_line_MHz": 1.98}, "O5": {"Vzz_1e21_V_per_m2": 11.0, "asymmetry": 0.35, "Vzz_axis": "at 15° to its shortest bond (to P)", "isotope": "17O", "quadrupole_coupling_size_MHz": 6.81, "highest_NQR_line_MHz": 2.0}, "O6": {"Vzz_1e21_V_per_m2": 7.44, "asymmetry": 0.12, "Vzz_axis": "towards a neighbouring P", "isotope": "17O", "quadrupole_coupling_size_MHz": 4.61, "highest_NQR_line_MHz": 1.38}, "O7": {"Vzz_1e21_V_per_m2": 7.8, "asymmetry": 0.16, "Vzz_axis": "towards a neighbouring P", "isotope": "17O", "quadrupole_coupling_size_MHz": 4.83, "highest_NQR_line_MHz": 1.44}, "O8": {"Vzz_1e21_V_per_m2": 7.62, "asymmetry": 0.1, "Vzz_axis": "towards a neighbouring P", "isotope": "17O", "quadrupole_coupling_size_MHz": 4.72, "highest_NQR_line_MHz": 1.41}, "O9": {"Vzz_1e21_V_per_m2": 11.0, "asymmetry": 0.41, "Vzz_axis": "at 16° to its shortest bond (to P)", "isotope": "17O", "quadrupole_coupling_size_MHz": 6.83, "highest_NQR_line_MHz": 1.99}, "O10": {"Vzz_1e21_V_per_m2": 11.1, "asymmetry": 0.46, "Vzz_axis": "at 16° to its shortest bond (to P)", "isotope": "17O", "quadrupole_coupling_size_MHz": 6.85, "highest_NQR_line_MHz": 1.98}, "O11": {"Vzz_1e21_V_per_m2": 14.2, "asymmetry": 0.28, "Vzz_axis": "at 21° to its shortest bond (to P)", "isotope": "17O", "quadrupole_coupling_size_MHz": 8.76, "highest_NQR_line_MHz": 2.59}, "O12": {"Vzz_1e21_V_per_m2": 7.5, "asymmetry": 0.13, "Vzz_axis": "towards a neighbouring P", "isotope": "17O", "quadrupole_coupling_size_MHz": 4.65, "highest_NQR_line_MHz": 1.39}, "O13": {"Vzz_1e21_V_per_m2": 13.2, "asymmetry": 0.47, "Vzz_axis": "at 24° to its shortest bond (to P)", "isotope": "17O", "quadrupole_coupling_size_MHz": 8.17, "highest_NQR_line_MHz": 2.36}}}, "structure": {"cell": {"a": 5.187, "b": 8.093, "c": 15.958, "alpha": 85, "beta": 84.3, "gamma": 79.54}, "sites": [["Cs", "2i", 0.1849, 0.2401, 0.4903], ["Cs", "2i", 0.2326, 0.1945, 0.9732], ["Sn", "2i", 0.0499, 0.4383, 0.2411], ["P", "2i", 0.1648, 0.911, 0.6946], ["P", "2i", 0.1841, 0.8211, 0.2121], ["P", "2i", 0.3774, 0.7272, 0.8512], ["P", "2i", 0.474, 0.5977, 0.3388], ["O", "2i", 0.0162, 0.0967, 0.7137], ["O", "2i", 0.0447, 0.2012, 0.2957], ["O", "2i", 0.0607, 0.6761, 0.1876], ["O", "2i", 0.2296, 0.5846, 0.8358], ["O", "2i", 0.2265, 0.4637, 0.667], ["O", "2i", 0.2463, 0.9413, 0.1423], ["O", "2i", 0.2813, 0.8153, 0.9286], ["O", "2i", 0.3116, 0.9229, 0.6114], ["O", "2i", 0.3269, 0.3444, 0.1503], ["O", "2i", 0.3367, 0.4552, 0.3165], ["O", "2i", 0.3505, 0.86, 0.7689], ["O", "2i", 0.3693, 0.6708, 0.4194], ["O", "2i", 0.4363, 0.7412, 0.2601]], "relaxed_in": "r²SCAN", "starting_structure": "a guess, made by putting other elements into another crystal's structure, and relaxing or resizing it with learned potentials"}, "ground_state": {"method": "r²SCAN", "program": "dft", "energy_above_hull_meV_per_atom": 0, "magnetic_order": "none"}, "notes_on_the_results": {"notes": ["By Löwdin's projections, O1's p orbital along the axis of Vzz holds 1.47 electrons, and the two across it 1.81 each on average; O11's p orbital along the axis of Vzz holds 1.47 electrons, and the two across it 1.81 each on average; O13's p orbital along the axis of Vzz holds 1.48 electrons, and the two across it 1.80 each on average. These counts move charge from anions to cations, so they compare only between sites with like neighbours, and to about 0.03 electron. In our tests such counts followed large changes of a gradient, but not always those of about 10%.", "Where the asymmetry is near 1, Vzz's sign and axis say little."]}, "run_times": {"this_property": ["r²SCAN single point with electric field gradients (40 atoms, 70 k-points): 39 s on 16 vCPUs (Intel Xeon).", "r²SCAN single point (40 atoms, 70 k-points): 79 s on 16 vCPUs (Intel Xeon).", "Together these used 31 vCPU-minutes."]}}